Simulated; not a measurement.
{"formula": "Ba2MnPd4As3", "space_group": "P-4m2", "property": "electric field gradients and quadrupole couplings", "method": {"name": "r²SCAN", "program": "dft", "known_error": "In our tests on 74 crystals, none a known magnet or with a U, 83 quadrupole couplings lay typically 10% from the measured ones, but small ones can be far off, and in four salts with nearly degenerate d orbitals Fe's Mössbauer splittings were mostly 1.6 to 3 times too large."}, "notes": ["The gradients are for atoms at rest. Vzz is the tensor's principal value of largest size. A coupling is the size of eQVzz/h, for the isotope's tabulated quadrupole moment Q (Stone, IAEA, INDC(NDS)-0833, 2021). A site's number counts its element's sites in the structure's order.", "The gradients are those of the magnetic state, whose order, uneven filling of the orbitals or slight distortion can give a site a gradient or an asymmetry that the structure's symmetry forbids. Where it makes a site's atoms differ, the largest is given. An NQR line leaves out the hyperfine field of that order, which would split it.", "The remaining notes are on the crystal's structure and ground state.", "r²SCAN can give a metal moments that are too large, or that the real one lacks, and can choose the wrong order."], "caution": "Some of these results are doubtful; see the notes after them.", "structure": {"cell": {"a": 4.492, "c": 10.441}, "sites": [["Ba", "2g", 0, 0.5, 0.2552], ["Mn", "1a", 0, 0, 0], ["Pd", "1c", 0.5, 0.5, 0.5], ["Pd", "1d", 0, 0, 0.5], ["Pd", "2g", 0, 0.5, 0.8763], ["As", "1b", 0.5, 0.5, 0], ["As", "2g", 0, 0.5, 0.6241]], "relaxed_in": "r²SCAN", "starting_structure": "a calculated one from the Alexandria database"}, "values": {"sites": {"Ba": {"Vzz_1e21_V_per_m2": -2.01, "asymmetry": 0.14, "isotope": "137Ba", "quadrupole_coupling_size_MHz": 11.5, "highest_NQR_line_MHz": 5.75}, "Mn": {"Vzz_1e21_V_per_m2": 4.08, "asymmetry": 0.0, "isotope": "55Mn", "quadrupole_coupling_size_MHz": 32.6, "highest_NQR_line_MHz": 9.77}, "Pd1": {"Vzz_1e21_V_per_m2": null}, "Pd2": {"Vzz_1e21_V_per_m2": null}, "Pd3": {"Vzz_1e21_V_per_m2": null}, "As1": {"Vzz_1e21_V_per_m2": -6.07, "asymmetry": 0.0, "Vzz_axis": "along c", "isotope": "75As", "quadrupole_coupling_size_MHz": 45.7, "highest_NQR_line_MHz": 22.8}, "As2": {"Vzz_1e21_V_per_m2": 3.74, "asymmetry": 0.7, "Vzz_axis": "along c (towards a neighbouring Pd)", "isotope": "75As", "quadrupole_coupling_size_MHz": 28.1, "highest_NQR_line_MHz": 15.2}}}, "ground_state": {"method": "r²SCAN", "program": "dft", "energy_above_hull_meV_per_atom": 92, "magnetic_order": "antiferromagnetic"}, "notes_on_the_results": {"notes": ["In 10²¹ V/m², Vzz comes out as +4.42 (asymmetry 0.00) at Pd1, +3.77 (asymmetry 0.00) at Pd2 and +13.6 (asymmetry 0.20) at Pd3. That isn't given as a value, since it's what is left of large parts that cancel, on which our codes have disagreed.", "By Löwdin's projections, As1's p orbital along the axis of Vzz holds 1.28 electrons, and the two across it 1.28 each on average; As2's p orbital along the axis of Vzz holds 1.20 electrons, and the two across it 1.23 each on average. These counts move charge from anions to cations, so they compare only between sites with like neighbours, and to about 0.03 electron. In our tests an imbalance of under 0.2 electron followed the gradient poorly.", "At Ba and Mn, a coarser mesh of k-points may change the gradient by up to a quarter, or by 0.04 × 10²¹ V/m² where it is small."]}, "run_times": {"this_property": ["r²SCAN single point with electric field gradients, 2 runs (20 atoms, spin-polarised): 59 s (243 k-points) and 1.8 min (512 k-points) on 16 vCPUs (Intel Xeon).", "r²SCAN single point (20 atoms, 243 k-points, spin-polarised): 2.2 min on 16 vCPUs (Intel Xeon).", "Together these used 81 vCPU-minutes."]}}